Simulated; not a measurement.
{"formula": "Ti6Fe5Zn", "space_group": "Immm", "property": "orbital make-up of the electronic states", "method": {"name": "r²SCAN, with Löwdin's projections of the states", "program": "our DFT code", "known_error": "In our tests on 61 crystals, our DFT code and VASP agreed within 0.05 eV on a centre and 1 point on a share nine times in ten, but another choice of orbitals often changes a share by 10 to 60% of itself, and typically moves a centre by 0.1 eV, or by 0.3 for an early metal's d and 0.7 for a metal's p."}, "notes": ["Our DFT code projects the states on free atoms' orbitals, made orthogonal by Löwdin's method, and our own script averages over energy, so counts and shares are approximate.", "A shell's centre is the mean energy of the middle 80% of its filled states, over all its element's atoms, and its marks are the means around their 10% and 90% points. Its count includes its share of the bonds, so a formally empty shell has one too.", "In our tests against measurement (in arXiv:1505.05245 and arXiv:2007.11150), r²SCAN put the d states of Zn and Cd 1.6 to 3.2 eV too high.", "Energies are from the Fermi level, and states are counted down to −12 eV, or −17 for Ti 3d and Zn 3d. A shell may have gaps between its marks, so its centre is a mean and needn't be a level. Weight in a distant band can pull a mark far out, and the centre too.", "Densities of states are of both spins, and are converged to about 5%, except beside narrow peaks and in dips. Those at the Fermi level are averaged over about 0.1 eV, so beside a steep edge they take in its tail.", "The rest of the states lies in shells that aren't named, such as most elements' outer s, or in no orbital, as between the atoms. Most metals' empty p shells aren't projected on, so their neighbours' counts and shares take in part of that weight.", "The remaining notes are on the crystal's structure and ground state.", "r²SCAN puts the magnetic metals Cr, Fe and Co too low in energy beside many of their compounds, so one that has been made can seem unstable, most of all where that element is among its competing phases.", "r²SCAN can give a metal moments that are too large, or that the real one lacks, and can choose the wrong order."], "values": {"filled_shells": {"Ti 3d": {"electrons_per_atom": 3.0, "centre_eV": -1.88, "lower_mark_eV": -3.7, "upper_mark_eV": -0.5}, "Fe 3d": {"electrons_per_atom": 6.9, "centre_eV": -1.96, "lower_mark_eV": -3.3, "upper_mark_eV": -0.6}, "Zn 3d": {"electrons_per_atom": 9.9, "centre_eV": -7.41, "lower_mark_eV": -7.5, "upper_mark_eV": -7.3}}, "states_at_the_fermi_level_per_eV_per_atom": 0.62, "mean_states_per_eV_per_atom_in_ranges_from_the_fermi_level": {"−1.5 to 0 eV": 1.16, "−0.3 to 0 eV": 0.79, "0 to 0.3 eV": 0.53, "0 to 1.5 eV": 0.81}, "shares_at_the_fermi_level_percent": {"Fe 3d": 40, "Ti 3d": 37, "the rest": 22}, "states_at_the_fermi_level_per_eV_per_atom_of_its_element": {"Ti 3d": 0.46, "Fe 3d": 0.6, "Zn 3d": 0.024}}, "structure": {"cell": {"a": 4.254, "b": 6.056, "c": 12.781}, "sites": [["Ti", "4g", 0, 0.2388, 0], ["Ti", "8l", 0, 0.2546, 0.33], ["Fe", "2b", 0, 0.5, 0.5], ["Fe", "4i", 0, 0, 0.1673], ["Fe", "4j", 0.5, 0, 0.3364], ["Zn", "2c", 0.5, 0.5, 0]], "relaxed_in": "r²SCAN", "starting_structure": "a calculated one from the Alexandria database"}, "ground_state": {"method": "r²SCAN", "program": "our DFT code", "energy_above_hull_meV_per_atom": 30, "magnetic_order": "ferrimagnetic"}, "notes_on_the_results": {"notes": ["Within 1.5 eV of the Fermi level the density of states, per eV and atom and averaged over about 0.1 eV, is highest (1.55) at −1.30 eV. Within 1.5 eV of the Fermi level it is lowest (0.43) at +0.30 eV."]}, "run_times": {"this_property": ["Our DFT code, r²SCAN single point with density of states (12 atoms, 9×9×9 k-mesh, 16×16×16 k-mesh for the density of states, spin-polarised): 2.2 min on 16 vCPUs (AMD EPYC)."]}}